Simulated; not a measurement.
{"formula": "RuO2", "space_group": "P4_2/mnm", "property": "an error bar on a formation energy", "method": {"name": "BEEF-vdW's ensemble, starting from the crystal as relaxed in r²SCAN", "program": "VASP 6.6.1", "settings": {"compare": "elements"}, "run_in": "BEEF-vdW", "as_run": ["Energies in BEEF-vdW, by VASP. Each spread is one standard deviation over its ensemble of functionals, with the structures and densities held.", "The crystal was relaxed again in BEEF-vdW, from its ground state's magnetic order, and its volume grew by 3.0% and it lost its moments."], "by_quantity": ["formation energy: BEEF-vdW, with its ensemble's spread"], "in_general": "The crystal, its elements and competing phases are relaxed in BEEF-vdW, a trained functional with an ensemble of variants (Wellendorff et al., 2012). Of our 124 nonmagnetic compounds, 65% had a measured enthalpy within one spread. BEEF-vdW's formation enthalpies were 0.18 eV per atom too shallow for insulators, 0.12 for carbides, nitrides and borides, and about right for intermetallics. The spread misses errors that all variants share, as in NiO. VASP gives the energies, their parts, forces and stresses, and ASE makes the ensemble's members from the parts. Our own scripts step the structures to their minima, take differences between phases, and work out the members' spread and shares.", "caveats": ["The ground state's runs didn't search the filling of the open d or f shell, so a state of lower energy, perhaps with a gap, may have been missed."]}, "notes": ["Energies in BEEF-vdW, by VASP. Each spread is one standard deviation over its ensemble of functionals, with the structures and densities held.", "It wasn't set against any competing phase.", "All the ensemble's functionals are GGAs, so its spread leaves out what a U or exact exchange would do to d or f electrons with moments. Our 124 test compounds had no moments."], "structure": {"cell": {"a": 4.497, "c": 3.11}, "sites": [["Ru", "2a", 0, 0, 0], ["O", "4f", 0.3045, 0.3045, 0]], "relaxed_in": "r²SCAN", "starting_structure": "a measured one from the Crystallography Open Database"}, "values": {"formation_energy_in_BEEF-vdW_in_eV_per_atom": -0.994, "spread_of_the_formation_energy_over_BEEF-vdW's_ensemble_in_eV_per_atom": 0.282}, "notes_on_the_results": {"notes": ["The crystal was relaxed again in BEEF-vdW, from its ground state's magnetic order, and its volume grew by 3.0% and it lost its moments.", "Formation energy: −0.994 eV per atom, with a spread of 0.282, from hcp Ru (space group P6_3/mmc) and O₂ molecules."], "on_the_method": {"uncertainty_of_the_calculation": {"formation energy": "0.28 eV per atom"}}}, "run_times": {"this_calculation": ["VASP, BEEF-vdW single point, 4 runs (6 atoms): from 26 s (72 k-points, spin-polarised, light settings) to 2.2 min (648 k-points, spin-polarised) on 16 vCPUs (AMD EPYC), summing to 5.2 min.", "The learned potential PET-OMat, finite-difference Hessian to precondition DFT's relaxation (6 atoms): 11 s on 4 vCPUs (AMD EPYC).", "VASP, BEEF-vdW relaxation (6 atoms, 300 k-points, 3 steps): 73 s on 16 vCPUs (AMD EPYC).", "VASP, BEEF-vdW single point with its error ensemble, 3 runs: from 26 s (2 atoms, 4,719 k-points) to 4.4 min (2 atoms, 1 k-point, spin-polarised) on 16 vCPUs, summing to 5.9 min.", "Together these used 3.3 vCPU-hours."]}}